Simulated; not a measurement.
{"formula": "Na2TmWO4(PO4)", "space_group": "Ibca", "property": "Bader charges", "method": {"name": "r²SCAN, with Bader's analysis of the density", "program": "our DFT code", "known_error": "In our tests on ten compounds of lanthanides with 4f in the core, our DFT code's charge on the lanthanide was 0.03 to 0.08 e higher than VASP's, and no other element's differed by more."}, "notes": ["Sites are numbered by element in the order of the structure's list, and are given only where an element's atoms differ by 0.05 e or more.", "A Bader charge is not an oxidation state: in a salt it's usually smaller, and in an alloy it also counts how the atoms share the space.", "Our own script averages the atoms' charges, and gives any maximum of the density on a bond between two like atoms of a non-metal or metalloid to those atoms.", "The values leave out spin–orbit coupling.", "The remaining notes are on the crystal's structure and ground state.", "Tm is calculated as trivalent, with its 4f electrons held in the core, so their moment and levels are left out. Its PAW file is pslibrary's, regenerated with an added f projector that was set by agreement with VASP.", "Tm's empty 4f level may really lie below the conduction band, and narrow the gap.", "The gap in r²SCAN is usually too narrow, unless a real 4f level lies inside it.", "The ground state's values with spin–orbit coupling are our DFT code's without it, plus the changes that VASP finds in r²SCAN, since our DFT code can't add it with our PAW files that hold 4f electrons in the core."], "values": {"mean_charges_e": {"Na": 0.91, "Tm": 2.29, "W": 2.94, "P": 3.88, "O": -1.37}, "charges_of_unlike_sites_e": {"O1": -1.14, "O2": -1.57, "O3": -1.18, "O4": -1.58}, "mean_basin_volumes_Å3": {"Na": 9.7, "Tm": 11.5, "W": 11.7, "P": 2.7, "O": 17.0}}, "structure": {"cell": {"a": 6.782, "b": 11.97, "c": 17.979}, "sites": [["Na", "16f", 0.0056, 0.0569, 0.1542], ["Tm", "8d", 0.25, 0.3209, 0], ["W", "8e", 0, 0.25, 0.3238], ["P", "8d", 0.25, 0.0678, 0], ["O", "16f", 0.0408, 0.129, 0.7696], ["O", "16f", 0.073, 0.1484, 0.0065], ["O", "16f", 0.2142, 0.2269, 0.3802], ["O", "16f", 0.2409, 0.0088, 0.5682]], "relaxed_in": "r²SCAN", "starting_structure": "a calculated one from the Materials Project"}, "ground_state": {"method": "r²SCAN", "program": "our DFT code", "energy_above_hull_meV_per_atom": 22, "magnetic_order_without_4f_moments": "none"}, "run_times": {"this_property": ["Our DFT code, r²SCAN single point with Bader charges (52 atoms, 72 k-points): 56 s on 16 vCPUs (AMD EPYC)."]}}